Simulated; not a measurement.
{"formula": "CsMnAmSe3", "space_group": "Cmcm", "property": "relaxed structure and formation energy", "method": {"name": "r²SCAN+rVV10", "program": "dft", "known_error": "On compounds of Pa to Cm in our tests, with or without rVV10, it missed over 50 measured formation enthalpies by 0.07 to 0.08 eV per atom and 147 volumes by 2.2% on average."}, "notes": ["DFT took every step of the relaxation. No distortion of lower symmetry was looked for, except any that an order of spins or orbitals brings, so the crystal may be unstable against one.", "The values with spin–orbit coupling rest on a further run, with no atom moved and the spins started along c. All the others leave it out. With Pa to Cm we haven't tested the coupling's effect on the formation energy against measurement, and it can differ much between functionals and between programs.", "The hull is built from a list of measured and predicted phases of these elements, in the same method. Most of those were relaxed by a learned potential and then loosely by DFT, which in a few left the potential's cell as it was.", "In our tests the cohesive energies of 22 transition metals missed by 0.4 eV per atom on average, and a compound carries its elements' errors in proportion.", "In our tests the cohesive energies of Th to Cm missed by up to 1 eV per atom.", "The density takes Am's mass number as 243.", "A label such as Se1 counts that element's sites, in the structure's order.", "Our list of phases has no other structure of this formula, so none was compared.", "Nearly all the compounds of Am from which the hull is built are copies of like elements' compounds, so a missing competing phase is likelier than usual.", "A partly filled 5f shell has several states in r²SCAN, and a calculation can end in one that is up to 0.1 eV per atom above the lowest, with another gap and another ranking of the magnetic orders. In our tests against measurement, r²SCAN bound trivalent americium too weakly, by about 0.8 eV for each Am atom, and tetravalent by 0.4. So it can make americium divalent where it really isn't.", "The moments on americium are the spins alone, without the orbital moment. In trivalent americium, the usual kind, the orbital moment cancels the spin, so americium may really have no moment.", "Americium has no stable isotope, so this crystal is radioactive.", "r²SCAN+rVV10 can choose the wrong magnetic order, or give one to a crystal that really has none."], "caution": "Some of these results are doubtful; see the notes after them.", "values": {"formation_energy_eV_per_atom": -1.513, "energy_above_hull_meV_per_atom": 19, "cohesive_energy_eV_per_atom": 4.01, "band_gap_eV": 0.24, "gap_is_direct": false, "least_direct_gap_eV": 0.31, "density_g_per_cm3": 5.91, "volume_Å3_per_atom": 31.29, "magnetic_order": "antiferromagnetic", "kind_of_order_is_decided_in_this_method": true, "net_moment_μB_per_formula_unit": 0.0, "formation_energy_with_spin_orbit_eV_per_atom": -1.53, "band_gap_with_spin_orbit_eV": 0.23, "dimensions_of_bonding": 3, "is_polar": false, "nearest_neighbours_Å": {"Mn–Se": 2.48, "Am–Se": 2.93, "Cs–Se": 3.61}, "neighbours": {"Cs": "8 Se (2 at 3.61, 4 at 3.73 and 2 at 3.96 Å)", "Mn": "4 Se (2 at 2.48 and 2 at 2.57 Å) [MnSe₄ tetrahedron, angles 106 to 119°]", "Am": "6 Se at 2.93 Å [AmSe₆ octahedron, angles 86 to 94°]", "Se1": "2 Mn at 2.57 Å (113° apart), 2 Am at 2.93 Å and 2 Cs at 3.61 Å", "Se2": "1 Mn at 2.48 Å, 2 Am at 2.93 Å and 3 Cs (2 at 3.73 and 1 at 3.96 Å)"}, "shortest_distances_of_other_pairs_Å": {"Mn–Am": 3.59}, "lowest_mixture_of_other_formulas": [{"formula": "Cs2Mn3Se4", "space_group": "Ibam", "share_of_atoms": 0.5, "formation_energy_eV_per_atom": -1.233, "structure_is_from": "the Materials Project"}, {"formula": "Am3Se4", "space_group": "I-43d", "share_of_atoms": 0.311, "formation_energy_eV_per_atom": -2.002, "structure_is_by_analogy": true}, {"formula": "CsAmSe2", "space_group": "P6_3/mmc", "share_of_atoms": 0.133, "formation_energy_eV_per_atom": -1.771, "structure_is_by_analogy": true}, {"formula": "Cs2Se3", "space_group": "Cmc2_1", "share_of_atoms": 0.056, "formation_energy_eV_per_atom": -1.013, "structure_is_from": "the Materials Project"}], "energy_above_that_mixture_meV_per_atom": 19}, "structure": {"cell": {"a": 4.289, "b": 15.556, "c": 11.255}, "sites": [["Cs", "4c", 0, 0.2604, 0.25], ["Mn", "4c", 0, 0.5387, 0.25], ["Am", "4a", 0, 0, 0], ["Se", "4c", 0, 0.9471, 0.25], ["Se", "8f", 0, 0.3798, 0.5605]], "relaxed_in": "r²SCAN+rVV10", "before_relaxation": {"source": "a guess, made by putting other elements into another crystal's structure, with its cell estimated from like compounds, by learned potentials and a fit to DFT's volumes", "space_group": "Cmcm", "cell": {"a": 4.284, "b": 16.123, "c": 11.325}, "sites": [["Cs", "4c", 0, 0.2596, 0.25], ["Mn", "4c", 0, 0.5394, 0.25], ["Am", "4a", 0, 0, 0], ["Se", "4c", 0, 0.9477, 0.25], ["Se", "8f", 0, 0.3817, 0.5614]]}}, "notes_on_the_results": {"notes": ["Through its 4 Se, Mn shares edges with 4 Am, and corners with 2 Mn (Mn–Se–Mn 113°). Through its 6 Se, Am shares edges with 4 Mn and 2 Am, and corners with 2 Am (Am–Se–Am 147°). That count leaves out Cs.", "The formation energy is relative to bcc Cs, antiferromagnetic δ-Mn (lower in r²SCAN+rVV10 than its usual form), double hcp Am (antiferromagnetic in r²SCAN+rVV10, unlike the real metal) and trigonal Se.", "The relaxed crystal is itself among the listed phases, one built by analogy with a form of CsSmMnSe₃.", "In its magnetic order, a distortion strains the crystal by up to 0.3% and shifts atoms by up to 0.04 Å, which is averaged out in the structure that is given. Before that averaging, Am has 6 Se (2 at 2.89, 2 at 2.93 and 2 at 2.96 Å).", "Its gap is called direct or indirect in the zone of the magnetic cell, which is twice as large as the crystal's primitive cell and folds its bands. r²SCAN puts the filled 5f levels of americium too high and the empty ones too low, so the real gap may be much wider than r²SCAN's.", "Spin–orbit coupling changes the gap by at most a third, and on average narrows the direct gaps by under a third of the least one, so the bands are taken not to be inverted by it. Its band edges weren't searched for again with spin–orbit coupling, so its gap with that may be too wide."]}, "run_times": {"relaxation_and_ground_state": ["r²SCAN+rVV10 single point (12 atoms, 24 k-points, spin-polarised): 1.8 min on 4 vCPUs (Intel Xeon).", "r²SCAN+rVV10 single point, 15 runs (spin-polarised): from 23 s (24 atoms, 48 k-points, light settings) to 4.4 min (12 atoms, 288 k-points) on 16 vCPUs, summing to 27 min.", "r²SCAN+rVV10 relaxation, 3 runs (spin-polarised): from 98 s (12 atoms, 120 k-points, 7 steps) to 10 min (12 atoms, 120 k-points, 6 steps) on 16 vCPUs, summing to 19 min.", "r²SCAN+rVV10 single point with band energies, 4 runs (24 atoms, spin-polarised): from 53 s (20 k-points, bands at 14 k-points) to 7.6 min (144 k-points, bands at 15 k-points) on 16 vCPUs, summing to 20 min.", "r²SCAN+rVV10+SOC single point with band energies (24 atoms, 20 k-points, bands at 14 k-points): 30 min on 16 vCPUs (Intel Xeon).", "Together these used 25 vCPU-hours."]}}